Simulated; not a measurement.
{"formula": "Bi16Te3", "space_group": "R-3m", "property": "electric field gradients and quadrupole couplings", "method": {"name": "r²SCAN+rVV10", "program": "dft", "known_error": "In our tests on 74 crystals, 83 quadrupole couplings of various elements lay typically 10% from the measured ones, and within 25% four times in five, though small ones can be far off."}, "notes": ["Spin–orbit coupling is left out, which can move the gradients at and beside Bi and Te. In our tests it moved some heavy elements' by next to nothing, and Bi's in Bi₂Se₃ by over half."], "caution": "Some of these results are doubtful; see the notes after them.", "structure": {"cell": {"a": 4.495, "c": 114.861}, "sites": [["Bi", "6c", 0, 0, 0.0535], ["Bi", "6c", 0, 0, 0.1032], ["Bi", "6c", 0, 0, 0.1596], ["Bi", "6c", 0, 0, 0.209], ["Bi", "6c", 0, 0, 0.2657], ["Bi", "6c", 0, 0, 0.3162], ["Bi", "6c", 0, 0, 0.4224], ["Bi", "6c", 0, 0, 0.4718], ["Te", "3a", 0, 0, 0], ["Te", "6c", 0, 0, 0.3651]], "relaxed_in": "r²SCAN+rVV10", "starting_structure": "a guess, made by putting other elements into another crystal's structure, and relaxing or resizing it with learned potentials"}, "values": {"sites": null}, "ground_state": {"method": "r²SCAN+rVV10", "program": "dft", "energy_above_hull_meV_per_atom": 3, "magnetic_order": "none"}, "notes_on_the_results": {"notes": ["The gradients are for atoms at rest. Vzz is the tensor's principal value of largest size, in 10²¹ V/m², and η its asymmetry. C_Q is the size of eQVzz/h, for ²⁰⁹Bi, which has spin 9/2 and Q = −422 mb (arXiv:2503.19488). A site's number counts its element's sites in the structure's order. None is given as a value, since a gradient at Bi didn't settle.", "The gradient at Bi1 didn't settle, since its Vzz of about +1.17 changes by 0.44 on a coarser mesh of k-points.", "At Bi2, Vzz = −4.89 along c and η = 0, so ²⁰⁹Bi has C_Q = 49.9 MHz and its highest NQR line at 8.32 MHz.", "At Bi3, Vzz = −4.63 along c and η = 0, so ²⁰⁹Bi has C_Q = 47.2 MHz and its highest NQR line at 7.87 MHz.", "At Bi4, Vzz = −4.45 along c and η = 0, so ²⁰⁹Bi has C_Q = 45.4 MHz and its highest NQR line at 7.57 MHz.", "At Bi5, Vzz = −3.84 along c and η = 0, so ²⁰⁹Bi has C_Q = 39.1 MHz and its highest NQR line at 6.52 MHz. A coarser mesh of k-points changes it by 11%.", "The gradient at Bi6 didn't settle, since its Vzz of about −0.29 changes by 0.13 on a coarser mesh of k-points.", "At Bi7, Vzz = −4.39 along c and η = 0, so ²⁰⁹Bi has C_Q = 44.8 MHz and its highest NQR line at 7.46 MHz. A coarser mesh of k-points changes it by 5%.", "At Bi8, Vzz = −4.68 along c and η = 0, so ²⁰⁹Bi has C_Q = 47.7 MHz and its highest NQR line at 7.96 MHz.", "By Löwdin's projections, Bi2's p orbital along the axis of Vzz holds 1.07 electrons, and the two across it 1.02 each on average; Bi3's p orbital along the axis of Vzz holds 1.07 electrons, and the two across it 1.02 each on average; Bi8's p orbital along the axis of Vzz holds 1.07 electrons, and the two across it 1.02 each on average. These counts move charge from anions to cations, so they compare only between sites with like neighbours, and to about 0.03 electron. In our tests an imbalance of under 0.2 electron followed the gradient poorly.", "Vzz at other sites: Te1 +5.33, Te2 −3.86.", "At another element's site that isn't called unsure, a coarser mesh of k-points may change the gradient by up to a quarter, or by 0.04 × 10²¹ V/m² where it is small.", "The remaining notes are on the crystal's structure and ground state.", "The ground state's bands, in r²SCAN+rVV10, touch or overlap only slightly, and that functional can close a real gap."]}, "run_times": {"this_property": ["r²SCAN+rVV10 single point with electric field gradients, 2 runs (19 atoms, 800 eV cutoff): 89 s (169 k-points) and 2.4 min (361 k-points) on 16 vCPUs (AMD EPYC).", "r²SCAN+rVV10 single point (19 atoms, 169 k-points): 37 s on 16 vCPUs (AMD EPYC).", "Together these used 72 vCPU-minutes."]}}